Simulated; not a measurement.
{"formula": "V5O9", "space_group": "P-1", "property": "magnetic order and moments", "units": {"net spin moment": "μB per formula unit", "spin moment of V": "μB"}, "notes": ["An atom's calculated moment is the spin within a sphere whose radius is about 0.4 of its shortest bond. That isn't what is measured: in an ionic crystal it leaves out part of the ion's spin, a tenth in one test. So no difference from a measured moment is worked out.", "The measured volume is a single paper's, mostly at room temperature, and other papers' can differ from it by 1 or 2%.", "A ground state's magnetic order is among collinear orders.", "A ground state's net spin moment is of the spins alone.", "A ground state's spin moment of V is of the spin within an atomic sphere.", "A hybrid's magnetic order is among a few collinear orders from r²SCAN's search.", "The starting structure is a measured one from the Crystallography Open Database, with 28 atoms in the primitive cell.", "The ground states with a U are in r²SCAN+U (U = 1 eV on V) and PBE+U (U = 2.4 eV on V).", "Each ground state has the lowest of a few collinear magnetic orders, which needn't be the real crystal's.", "A method without structure_from relaxed the crystal itself. Its time sums all of its runs on this crystal, with any search of magnetic orders. A method with structure_from starts from that ground state, whose runs its time leaves out, and so does one with relaxed_again_from, which then relaxes the crystal by its own method. Runs on elements and free atoms, which many crystals share, are mostly left out too. Machines differ, so like runs' times can differ severalfold. K-points are counted before symmetry."], "notes_on_several_methods": [{"methods": ["LDA", "AM05", "BLYP", "PBE", "PBEsol", "revPBE", "RPBE", "BEEF-vdW", "optB86b-vdW", "optB88-vdW", "PBE+D3", "rev-vdW-DF2", "revPBE+D3", "rVV10", "vdW-DF-cx", "vdW-DF2", "vdW-DF3-opt2", "LAK", "revTPSS", "r²SCAN", "r²SCAN+D3", "r²SCAN+D4", "r²SCAN+rVV10", "SCAN"], "note": "The ground state's runs didn't search the filling of the open d or f shell, so a state of lower energy, perhaps with a gap, may have been missed."}], "calculated": {"the local density approximation": [{"method": "LDA", "program": "our DFT code", "values": {"magnetic order": "ferromagnetic", "net spin moment": 1.51, "spin moment of V": 0.77}, "volume_above_measured_percent": -7.4, "vCPU_hours": 79, "longest_run": "Our DFT code, LDA relaxation (28 atoms, 168 k-points, spin-polarised, 23 steps): 53 min on 32 vCPUs (AMD EPYC)"}], "GGAs": [{"method": "AM05", "program": "VASP 6.6.1", "values": {"magnetic order": "ferromagnetic", "net spin moment": 6.99, "spin moment of V": 1.19}, "volume_above_measured_percent": -1.6}, {"method": "BLYP", "program": "our DFT code", "values": {"magnetic order": "ferromagnetic", "net spin moment": 7.0, "spin moment of V": 1.28}, "volume_above_measured_percent": 5.0, "vCPU_hours": 41, "longest_run": "Our DFT code, BLYP relaxation (56 atoms, 80 k-points, spin-polarised, 14 steps): 12 min on 16 vCPUs (AMD EPYC)"}, {"method": "PBE", "program": "VASP 6.6.1", "values": {"magnetic order": "ferromagnetic", "net spin moment": 7.0, "spin moment of V": 1.24}, "volume_above_measured_percent": 1.8}, {"method": "PBE", "program": "our DFT code", "values": {"magnetic order": "ferromagnetic", "net spin moment": 7.0, "spin moment of V": 1.24}, "volume_above_measured_percent": 1.8, "vCPU_hours": 44, "longest_run": "Our DFT code, PBE relaxation (56 atoms, 80 k-points, spin-polarised, 16 steps): 17 min on 16 vCPUs (AMD EPYC)"}, {"method": "PBEsol", "program": "our DFT code", "values": {"magnetic order": "ferromagnetic", "net spin moment": 7.0, "spin moment of V": 1.18}, "volume_above_measured_percent": -1.9, "vCPU_hours": 45, "longest_run": "Our DFT code, PBEsol single point, with its SCF unconverged (56 atoms, 48 k-points, spin-polarised, light settings): 13 min on 16 vCPUs (Intel Xeon)"}, {"method": "PBEsol", "program": "VASP 6.6.1", "values": {"magnetic order": "ferromagnetic", "net spin moment": 7.0, "spin moment of V": 1.18}, "volume_above_measured_percent": -1.8}, {"method": "revPBE", "program": "our DFT code", "values": {"magnetic order": "ferromagnetic", "net spin moment": 7.0, "spin moment of V": 1.28}, "volume_above_measured_percent": 3.8, "vCPU_hours": 23, "longest_run": "Our DFT code, revPBE single point (56 atoms, 40 k-points, spin-polarised, light settings): 9.0 min on 16 vCPUs (AMD EPYC)"}, {"method": "RPBE", "program": "our DFT code", "values": {"magnetic order": "ferromagnetic", "net spin moment": 7.0, "spin moment of V": 1.3}, "volume_above_measured_percent": 4.6, "vCPU_hours": 35, "longest_run": "Our DFT code, RPBE single point (56 atoms, 40 k-points, spin-polarised, light settings): 15 min on 16 vCPUs (Intel Xeon)"}], "GGAs with dispersion forces": [{"method": "BEEF-vdW", "program": "VASP 6.6.1", "values": {"magnetic order": "ferromagnetic", "net spin moment": 7.0, "spin moment of V": 1.31}, "volume_above_measured_percent": 3.2}, {"method": "optB86b-vdW", "program": "VASP 6.6.1", "values": {"magnetic order": "ferromagnetic", "net spin moment": 7.0, "spin moment of V": 1.21}, "volume_above_measured_percent": -0.2}, {"method": "optB88-vdW", "program": "VASP 6.6.1", "values": {"magnetic order": "ferromagnetic", "net spin moment": 7.0, "spin moment of V": 1.22}, "volume_above_measured_percent": 0.8}, {"method": "PBE+D3", "program": "our DFT code", "values": {"magnetic order": "ferromagnetic", "net spin moment": 7.0, "spin moment of V": 1.21}, "volume_above_measured_percent": -0.3, "vCPU_hours": 35, "longest_run": "Our DFT code, PBE+D3 relaxation (56 atoms, 80 k-points, spin-polarised, 13 steps): 11 min on 16 vCPUs (AMD EPYC)"}, {"method": "rev-vdW-DF2", "program": "VASP 6.6.1", "values": {"magnetic order": "ferromagnetic", "net spin moment": 7.0, "spin moment of V": 1.21}, "volume_above_measured_percent": 0.0}, {"method": "revPBE+D3", "program": "our DFT code", "values": {"magnetic order": "ferromagnetic", "net spin moment": 7.0, "spin moment of V": 1.22}, "volume_above_measured_percent": -0.5, "vCPU_hours": 34, "longest_run": "Our DFT code, revPBE+D3 relaxation (56 atoms, 80 k-points, spin-polarised, 22 steps): 22 min on 16 vCPUs (AMD EPYC)"}, {"method": "rVV10", "program": "VASP 6.6.1", "values": {"magnetic order": "ferromagnetic", "net spin moment": 7.0, "spin moment of V": 1.22}, "volume_above_measured_percent": 2.9}, {"method": "vdW-DF-cx", "program": "VASP 6.6.1", "values": {"magnetic order": "ferromagnetic", "net spin moment": 7.0, "spin moment of V": 1.19}, "volume_above_measured_percent": -1.2}, {"method": "vdW-DF2", "program": "VASP 6.6.1", "values": {"magnetic order": "ferromagnetic", "net spin moment": 7.0, "spin moment of V": 1.29}, "volume_above_measured_percent": 6.9}, {"method": "vdW-DF3-opt2", "program": "VASP 6.6.1", "values": {"magnetic order": "ferromagnetic", "net spin moment": 7.0, "spin moment of V": 1.2}, "volume_above_measured_percent": -0.5}], "meta-GGAs": [{"method": "LAK", "program": "VASP 6.6.1", "values": {"magnetic order": "ferromagnetic", "net spin moment": 7.0, "spin moment of V": 1.42}, "volume_above_measured_percent": 3.2}, {"method": "revTPSS", "program": "VASP 6.6.1", "values": {"magnetic order": "ferromagnetic", "net spin moment": 7.0, "spin moment of V": 1.22}, "volume_above_measured_percent": 0.3}, {"method": "r²SCAN", "program": "our DFT code", "values": {"magnetic order": "ferromagnetic", "net spin moment": 7.0, "spin moment of V": 1.29}, "volume_above_measured_percent": -0.2, "vCPU_hours": 15, "H100_GPU_hours": 0.0078, "longest_run": "Our DFT code, r²SCAN single point (56 atoms, 40 k-points, spin-polarised, light settings): 9.2 min on 4 vCPUs (AMD EPYC 7R43)"}, {"method": "r²SCAN", "program": "VASP 6.6.1", "values": {"magnetic order": "ferromagnetic", "net spin moment": 7.0, "spin moment of V": 1.29}, "volume_above_measured_percent": -0.1}, {"method": "r²SCAN+D3", "program": "our DFT code", "values": {"magnetic order": "ferromagnetic", "net spin moment": 7.0, "spin moment of V": 1.28}, "volume_above_measured_percent": -1.1, "vCPU_hours": 16, "longest_run": "Our DFT code, r²SCAN+D3 single point (28 atoms, 378 k-points, spin-polarised): 6.3 min on 16 vCPUs (AMD EPYC)"}, {"method": "r²SCAN+D4", "program": "our DFT code", "values": {"magnetic order": "ferromagnetic", "net spin moment": 7.0, "spin moment of V": 1.28}, "volume_above_measured_percent": -0.9, "vCPU_hours": 21, "longest_run": "Our DFT code, r²SCAN+D4 single point with band energies (28 atoms, 378 k-points, bands at 202 k-points, spin-polarised): 8.5 min on 16 vCPUs (Intel Xeon)"}, {"method": "r²SCAN+rVV10", "program": "our DFT code", "values": {"magnetic order": "ferromagnetic", "net spin moment": 7.0, "spin moment of V": 1.28}, "volume_above_measured_percent": -0.9, "vCPU_hours": 15, "longest_run": "Our DFT code, r²SCAN+rVV10 relaxation (28 atoms, 140 k-points, spin-polarised, 9 steps): 8.1 min on 16 vCPUs (Intel Xeon)"}, {"method": "SCAN", "program": "VASP 6.6.1", "qualified_as": {"magnetic order": "undecided"}, "values": {"magnetic order": "ferromagnetic", "net spin moment": 7.0, "spin moment of V": 1.33}, "volume_above_measured_percent": -0.2}], "functionals with a Hubbard U": [{"method": "PBE+U", "program": "our DFT code", "values": {"magnetic order": "ferromagnetic", "net spin moment": 7.0, "spin moment of V": 1.45}, "volume_above_measured_percent": 4.8, "vCPU_hours": 28, "longest_run": "Our DFT code, PBE+U relaxation (112 atoms, 45 k-points, spin-polarised, 2 steps): 12 min on 16 vCPUs (Intel Xeon)", "notes_on_the_results": {"notes": ["Its relaxed structure has 56 atoms in the primitive cell, where the starting one has 28."]}}, {"method": "r²SCAN+U", "program": "our DFT code", "values": {"magnetic order": "ferromagnetic", "net spin moment": 7.0, "spin moment of V": 1.42}, "volume_above_measured_percent": 1.4, "vCPU_hours": 28, "H100_GPU_hours": 0.017, "longest_run": "Our DFT code, r²SCAN+U single point (56 atoms, 40 k-points, spin-polarised, light settings): 12 min on 4 vCPUs (Intel Xeon Platinum 8259CL)"}, {"method": "PBEsol with its own U and V", "program": "our DFT code", "structure_from": "r²SCAN+U", "calculation": "linear response for U and V", "magnetic_order_of_its_ground_state": "ferromagnetic", "values": {"spin moment of V": 1.51}, "vCPU_hours": 21, "longest_run": "Our DFT code, PBEsol+U+V self-consistent Hubbard parameters by DFPT with ground states and bands (28 atoms, 12 k-points, 4-point q-mesh, spin-polarised): 21 min on 60 vCPUs (AMD EPYC)"}, {"method": "r²SCAN with its own U and V", "program": "our DFT code", "structure_from": "r²SCAN+U", "calculation": "linear response for U and V in r²SCAN", "magnetic_order_of_its_ground_state": "ferromagnetic", "values": {"spin moment of V": 1.54}, "vCPU_hours": 548, "longest_run": "Our DFT code, r²SCAN+U+V self-consistent Hubbard parameters by finite-difference linear response in the cell and a supercell, with ground states and bands (224 atoms, 2 k-points, spin-polarised): 9.1 h on 60 vCPUs (AMD EPYC)"}], "hybrid functionals": [{"method": "B3LYP", "program": "our DFT code", "qualified_as": {"magnetic order": "undecided"}, "values": {"magnetic order": "ferromagnetic", "net spin moment": 7.0, "spin moment of V": 1.53}, "volume_above_measured_percent": 4.2, "vCPU_hours": 121, "H100_GPU_hours": 0.048, "longest_run": "Our DFT code, B3LYP single point (56 atoms, 12 k-points, spin-polarised): 71 min on 32 vCPUs (AMD EPYC)"}, {"method": "HSE06", "program": "our DFT code", "qualified_as": {"magnetic order": "undecided"}, "values": {"magnetic order": "ferromagnetic", "net spin moment": 7.0, "spin moment of V": 1.52}, "volume_above_measured_percent": 1.3, "vCPU_hours": 127, "H100_GPU_hours": 0.053, "longest_run": "Our DFT code, HSE06 single point (56 atoms, 12 k-points, spin-polarised): 97 min on 32 vCPUs (Intel Xeon)"}, {"method": "HSE06+D3", "program": "our DFT code", "qualified_as": {"magnetic order": "undecided"}, "values": {"magnetic order": "ferromagnetic", "net spin moment": 7.0, "spin moment of V": 1.5}, "volume_above_measured_percent": -1.0, "vCPU_hours": 62, "longest_run": "Our DFT code, HSE06+D3 single point (56 atoms, 12 k-points, spin-polarised): 27 min on 32 vCPUs (Intel Xeon)"}, {"method": "HSEsol", "program": "our DFT code", "qualified_as": {"magnetic order": "undecided"}, "values": {"magnetic order": "ferromagnetic", "net spin moment": 7.0, "spin moment of V": 1.49}, "volume_above_measured_percent": -1.3, "vCPU_hours": 365, "H100_GPU_hours": 0.048, "longest_run": "Our DFT code, HSEsol relaxation (56 atoms, 12 k-points, spin-polarised, 14 steps): 3.4 h on 32 vCPUs (Intel Xeon)"}, {"method": "PBE0", "program": "our DFT code", "qualified_as": {"magnetic order": "undecided"}, "values": {"magnetic order": "ferromagnetic", "net spin moment": 7.0, "spin moment of V": 1.53}, "volume_above_measured_percent": 1.3, "vCPU_hours": 161, "H100_GPU_hours": 0.048, "longest_run": "Our DFT code, PBE0 single point (56 atoms, 12 k-points, spin-polarised): 2.1 h on 32 vCPUs (Intel Xeon)"}, {"method": "r²SCAN0", "program": "our DFT code", "qualified_as": {"magnetic order": "undecided"}, "values": {"magnetic order": "ferromagnetic", "net spin moment": 7.0, "spin moment of V": 1.55}, "volume_above_measured_percent": 0.3, "vCPU_hours": 114, "H100_GPU_hours": 0.048, "longest_run": "Our DFT code, r²SCAN0 single point (28 atoms, 24 k-points, spin-polarised): 38 min on 16 vCPUs (AMD EPYC)"}, {"method": "r²SCANh", "program": "our DFT code", "values": {"magnetic order": "ferromagnetic", "net spin moment": 7.0, "spin moment of V": 1.45}, "volume_above_measured_percent": 0.7, "vCPU_hours": 182, "H100_GPU_hours": 0.048, "longest_run": "Our DFT code, r²SCANh single point with band energies, unfinished (28 atoms, 60 k-points, bands at 11 k-points, spin-polarised): 5.0 h on 16 vCPUs (Intel Xeon)"}]}, "without_a_value": [{"methods": ["r²SCAN in ABINIT", "MS2 in VASP"], "why": "It gave no result. It was stopped before it finished."}, {"methods": ["r²SCAN-L in VASP"], "why": "Our set-up doesn't run it."}, {"methods": ["OFR2 in VASP"], "why": "Our set-up doesn't run it."}]}